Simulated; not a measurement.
{"property": "how strain changes a hop's barrier", "host": "fluorite-type CaF2", "formula": "CaF2", "defect": "an interstitial Au", "symbol": "Au_i", "method": "Plane-wave PAW DFT, in a supercell of 120 sites with one k-point away from Γ, Gaussian smearing of 0.01 eV and no symmetry, at 0 K and without vibrations, dispersion or spin–orbit coupling. The starts are the lowest form and the highest saddle of the lowest path for long-range travel that a search with elastic bands had found in r²SCAN, without strain and with an older build. r²SCAN relaxed the atoms to 0.005 eV/Å without strain, and to 0.01 at each strain of the series. The saddle, to twice those forces, came from a minimum-mode search that tested its curvature and order once but not its ends, and was mostly followed by relaxations across that mode and our own Newton steps along it. HSE06 and PBEsol each moved the atoms again, without strain. Each method has its own lattice and elastic constants, and its cutoff's middle is 570 eV in r²SCAN, 510 eV in HSE06 and 510 eV in PBEsol. Each relaxed cell was searched for lower electronic states. A strained one starts from the unstrained structure and magnetic order, so another form may come lower under strain. Dipoles come from the stress less the perfect supercell's, averaged over the defect's own symmetry. Charged formation energies have Kumagai and Oba's correction, with r²SCAN's static permittivity and its slope in the strain. Their dipoles take the band edge's own slope, in place of the program's estimated offset. A barrier is a plain difference of energies.", "known_error": "This kind missed its check against measurements. The main methods missed five measured migration volumes, all small, by 93% of their mean size on average. Only one was in a host with a gap, germanium, where r²SCAN has the right sign but over twice the size. No saddle's anisotropy was checked. A migration volume can depend on the supercell's size, mostly in oxides and Ge. In r²SCAN a larger supercell changed 13 of 77 migration volumes by over 10% and 0.5 Å³, with a median of 19% among those. Ten of them were among the 32 in oxides, and two among the five in Ge.", "definitions": "Strain and stress are positive in tension. The conventional cell's a lies along x and its b in the plane of x and y, and tensors are listed as xx, yy, zz, yz, xz and xy. The elastic dipole is minus the formation energy's slope in the strain, with the atoms' chemical potentials fixed. The relaxation volume is that energy's slope in the pressure, where 1 Å³ is 6.24 meV/GPa. It's the crystal's change of volume at a fixed number of sites. An atom's listed neighbours are only its nearest, and may leave out bonds that are over about a tenth longer. A charged defect's values depend on where its electrons go, and have the Fermi level tied to the valence band's top unless they name the conduction band. Where a strain splits either edge, dipoles and slopes take its mean. The barrier is the saddle's energy over the lowest form's, which needn't lie beside it, and leaves out the defect's formation. The migration dipole is the saddle's less the mean over the lowest form's orientations, and a positive migration volume means that pressure raises the barrier. Under biaxial strain the crystal is a film on the named plane with a free face, and under uniaxial stress a bar along the named direction with free sides, both by linear elasticity. Slopes are for the printed orientation under each equivalent plane or direction. The series takes at each sign the one that lowers the energy most, as if the defect could turn, and does so for the form and the saddle separately, so it gives the easiest copy of this hop, which needn't be enough for long-range travel. The barrier's slopes hold only while a strain splits the lowest form's orientations by less than kT.", "notes": ["This charge needn't be the stable one at a given Fermi level."], "host_crystal": {"space_group": "Fm-3m", "a_b_c_Å": {"r²SCAN": [5.438, 5.438, 5.438], "HSE06": [5.468, 5.468, 5.468], "PBEsol": [5.42, 5.42, 5.42]}, "volume_per_atom_Å3": {"r²SCAN": 13.4, "HSE06": 13.62, "PBEsol": 13.27}, "bulk_modulus_GPa": {"r²SCAN": 89, "HSE06": 83, "PBEsol": 86}, "elastic_constants_in_r²SCAN_GPa": {"C11": 172, "C12": 48, "C44": 35}, "band_gap_eV": {"r²SCAN": 8.03, "HSE06": 9.34, "PBEsol": 7.24}, "gap_under_pressure_meV_per_GPa": {"r²SCAN": 67.1, "HSE06": 76.0, "PBEsol": 67.5}}, "lowest_form": {"charge": 1, "net_spin_μB": 0, "structure_in_r²SCAN": {"point_group_within_0.1_Å": "m-3m", "in_words": "One Au lies between the sites, with 8 F at 2.42 Å and 6 Ca at 2.91 Å.", "nearest_atoms_Å": ["Au 0.00 0.00 0.00", "F -1.40 -1.40 -1.40", "F 1.40 1.40 1.40", "F 1.40 -1.40 1.40", "F -1.40 1.40 -1.40", "F -1.40 -1.40 1.40", "F 1.40 -1.40 -1.40", "F -1.40 1.40 1.40", "F 1.40 1.40 -1.40", "Ca 0.00 -2.91 0.00", "Ca 2.91 0.00 0.00", "Ca -2.91 0.00 0.00", "Ca 0.00 2.91 0.00", "Ca 0.00 0.00 -2.91", "Ca 0.00 0.00 2.91"]}, "Bader_charges_and_volumes_in_r²SCAN": "Au +0.59 e and 15.8 Å³; the perfect host's Ca +1.69 e and 11.3 Å³; the perfect host's F -0.85 e and 14.4 Å³", "elastic_dipole_eV": {"r²SCAN": [11.7, 11.7, 11.7, 0.0, 0.0, 0.0], "HSE06": [11.2, 11.2, 11.2, 0.0, 0.0, 0.0], "PBEsol": [11.2, 11.2, 11.2, 0.0, 0.0, 0.0]}, "relaxation_volume_Å3": {"r²SCAN": 21.0, "HSE06": 21.4, "PBEsol": 20.8}, "relaxation_volume_with_the_Fermi_level_at_the_conduction_band_Å3": {"r²SCAN": 31.7, "HSE06": 33.6, "PBEsol": 31.6}}, "saddle": {"charge": 1, "net_spin_μB": 0, "structure_in_r²SCAN": {"point_group_within_0.1_Å": "2", "in_words": "One Au lies between the sites, with 2 F at 2.05 Å and 2 Ca at 2.65 Å. One F has 1 Au at 2.05 Å, 2 Ca at 2.24 to 2.31 Å and 1 F at 2.43 Å, and lies 0.73 Å from a site of F, which in the perfect crystal has 4 neighbours at a mean 2.35 Å. The host's other largest moves are F by 0.72 Å, Ca by 0.58 Å and Ca by 0.58 Å.", "nearest_atoms_Å": ["F 0.06 0.41 -0.94", "Au -0.06 -0.41 0.94", "F 0.77 -0.29 2.81", "Ca -0.88 -1.31 -2.01", "Ca 1.86 1.52 -1.86", "F 0.54 0.10 -3.30", "Ca 2.34 -1.53 1.00", "Ca -1.17 1.99 0.87"]}, "Bader_charges_and_volumes_in_r²SCAN": "Au +0.57 e and 20.1 Å³; F -0.72 e and 12.3 Å³", "elastic_dipole_eV": {"r²SCAN": [15.1, 15.1, 19.9, 0.3, -0.3, -5.5], "HSE06": [14.8, 14.8, 19.7, 0.4, -0.4, -5.7], "PBEsol": [14.7, 14.7, 19.3, 0.4, -0.4, -5.2]}, "relaxation_volume_Å3": {"r²SCAN": 29.9, "HSE06": 31.6, "PBEsol": 30.1}, "relaxation_volume_with_the_Fermi_level_at_the_conduction_band_Å3": {"r²SCAN": 40.7, "HSE06": 43.8, "PBEsol": 40.9}}, "hop": {"largest_moves_between_its_ends": "Au by (1.4, 1.4, 0.0) Å", "barrier_eV": {"r²SCAN": 0.93, "HSE06": 0.84, "PBEsol": 0.86}, "migration_dipole_eV": {"r²SCAN": [3.4, 3.4, 8.2, 0.3, -0.3, -5.5], "HSE06": [3.7, 3.7, 8.5, 0.4, -0.4, -5.7], "PBEsol": [3.5, 3.5, 8.0, 0.4, -0.4, -5.2]}, "migration_volume_Å3": {"r²SCAN": 9.0, "HSE06": 10.2, "PBEsol": 9.3}, "slopes_of_the_barrier": {"meV_per_%_of_biaxial_strain": {"(0 0 1)": {"r²SCAN": -22, "HSE06": -29, "PBEsol": -24}, "(0 1 0), (1 0 0)": {"r²SCAN": -97, "HSE06": -103, "PBEsol": -96}}, "meV_per_%_of_strain_under_uniaxial_stress": {"[1 1 0]": {"r²SCAN": 75, "HSE06": 76, "PBEsol": 71}, "[1 -1 0]": {"r²SCAN": -87, "HSE06": -91, "PBEsol": -83}, "[1 0 -1], [0 1 1]": {"r²SCAN": -30, "HSE06": -33, "PBEsol": -31}, "[1 0 1], [0 1 -1]": {"r²SCAN": -22, "HSE06": -21, "PBEsol": -18}}}, "classical_rates_with_an_assumed_prefactor_of_1e13_per_s": {"at_400_°C": {"log10_of_hops_per_s": {"r²SCAN": 6.0, "HSE06": 6.7, "PBEsol": 6.6}, "factor_at_1_GPa_of_pressure": {"r²SCAN": 0.38, "HSE06": 0.33, "PBEsol": 0.37}, "range_of_the_methods_in_decades": 0.7}}}, "agreement_of_the_methods": "Each of the defect's volumes and slopes has 3 methods. Of the 11 that aren't close to zero, they agree on every sign, and their range is a median 7% of the largest size.", "series_in_r²SCAN": {"hydrostatic_pressure": {"volume_change_%": [-1.5, 0.0, 1.5], "pressure_GPa": [1.39, 0.0, -1.29], "lowest_form": {"mean_distance_from_Au_to_its_8_nearest_F_Å": [2.408, 2.417, 2.427]}, "saddle": {"mean_distance_from_Au_to_its_2_nearest_F_Å": [2.043, 2.053, 2.065]}, "barrier_eV": [1.009, 0.934, 0.859]}, "biaxial_strain_on_(0 0 1)_unless_another_is_named": {"strain_%": [-2.0, -1.0, 0.0, 1.0, 2.0], "stress_GPa": [-4.1, -1.99, 0.0, 1.87, 3.64], "volume_change_per_unit_strain": 1.44, "lowest_form": {"mean_distance_from_Au_to_its_8_nearest_F_Å": [2.399, 2.408, 2.417, 2.427, 2.436]}, "saddle": {"plane": ["(0 0 1)", "(0 0 1)", null, "(0 1 0)", "(0 1 0)"], "mean_distance_from_Au_to_its_2_nearest_F_Å": [2.032, 2.041, 2.053, 2.064, 2.076]}, "barrier_eV": [0.967, 0.953, 0.934, 0.834, 0.728]}, "uniaxial_stress_along_[1 1 0]_unless_another_is_named": {"strain_%": [-1.0, 0.0, 1.0], "stress_GPa": [-1.04, 0.0, 1.02], "volume_change_per_unit_strain": 0.38, "lowest_form": {"mean_distance_from_Au_to_its_8_nearest_F_Å": [2.415, 2.417, 2.42]}, "saddle": {"direction": ["[1 1 0]", null, "[1 -1 0]"], "mean_distance_from_Au_to_its_2_nearest_F_Å": [2.058, 2.053, 2.061]}, "barrier_eV": [0.862, 0.934, 0.851]}}, "run_times": ["r²SCAN relaxation and search for lower states of the perfect supercell, in the DFT code (120 atoms): 142 s on 8 vCPUs (AMD EPYC).", "r²SCAN relaxation and search for lower states, in the DFT code (121 atoms): 192 s on 8 vCPUs (AMD EPYC 9755).", "r²SCAN relaxations and searches for lower states under strain of the perfect supercell, in the DFT code, 5 runs (120 atoms): 189 to 493 s each on 8 vCPUs (AMD EPYC).", "r²SCAN relaxations and searches for lower states under strain, in the DFT code (121 atoms): 1,414 s on 8 vCPUs (AMD EPYC 9755).", "r²SCAN saddle search and search for lower states, in the DFT code (121 atoms): 586 s on 8 vCPUs (AMD EPYC 9755).", "r²SCAN saddle searches and searches for lower states under strain, in the DFT code (121 atoms): 1,935 s on 8 vCPUs (AMD EPYC 9755).", "HSE06 relaxation and search for lower states of the perfect supercell, in the DFT code (120 atoms): 22 s on one H200.", "HSE06 relaxation and search for lower states, in the DFT code (121 atoms): 38 s on one H100.", "HSE06 saddle search and search for lower states, in the DFT code (121 atoms): 28 s on one H100.", "PBEsol relaxation and search for lower states of the perfect supercell, in the DFT code (120 atoms): 75 s on 8 vCPUs (AMD EPYC).", "PBEsol relaxation and search for lower states, in the DFT code (121 atoms): 80 s on 8 vCPUs (AMD EPYC 9755).", "PBEsol saddle search and search for lower states, in the DFT code (121 atoms): 147 s on 8 vCPUs (AMD EPYC 9755)."]}